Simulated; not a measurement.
{"material": "amorphous C₆₁H₂₄B₁₅ at 2.814 g/cm³", "nominal_atomic_percent": {"B": 15.0, "C": 61.0, "H": 24.0}, "how_its_cells_were_made": "Learned potentials (NEPs) cooled 6 melts of about 120 atoms (starting temperature 4000 K) at 8.8 to 560 K/ps, at the stated density. Of several coolings of each, the amorphous one of lowest energy was annealed by the learned potential PET-MAD. The amorphous ones were 6 from NEP89. VASP, in r²SCAN+rVV10 without spin, then relaxed each glass's atoms at 0 K. Springs hindered gas molecules from forming while it was hot. The density is an input. So fast a quench leaves far more dangling bonds than a real film has, and the composition may really crystallise or unmix.", "cell": "Number 2 of 6. One cell's values scatter about the glass's.", "atoms_in_the_cell": {"B": 18, "C": 75, "H": 30}, "structure": {"method": "A learned potential's quench, last relaxed in r²SCAN+rVV10 by our DFT code.", "cubic_cell_side_angstrom": 8.725, "positions_angstrom": {"B": [[6.57, 6.27, 2.7], [4.55, 2.76, 7.42], [5.02, 1.7, 3.67], [2.99, 8.32, 4.74], [0.69, 4.26, 1.83], [3.21, 4.65, 7.85], [0.69, 0.97, 3.02], [8.42, 6.59, 2.17], [1.49, 5.33, 6.35], [7.82, 8.17, 7.93], [2.71, 7.3, 2.47], [7.15, 3.62, 5.23], [7.17, 4.77, 7.69], [5.54, 3.45, 8.68], [4.57, 7.6, 6.55], [2.66, 0.53, 2.47], [1.72, 3.31, 3.25], [5.2, 3.34, 4.94]], "C": [[3.08, 3.26, 7.36], [2.9, 7.04, 7.12], [2.72, 4.95, 1.38], [8.0, 1.2, 2.34], [7.49, 8.15, 6.48], [2.55, 7.07, 4.05], [1.78, 7.63, 6.69], [8.4, 2.56, 0.22], [7.46, 0.82, 6.03], [5.11, 4.71, 0.7], [1.99, 6.12, 1.76], [6.03, 5.79, 7.51], [5.05, 8.66, 1.7], [3.34, 1.65, 1.69], [5.13, 1.96, 8.7], [8.18, 5.06, 0.16], [5.47, 6.81, 3.98], [2.74, 3.21, 5.88], [8.23, 7.21, 5.65], [0.15, 7.53, 0.02], [0.71, 2.67, 7.83], [7.11, 3.56, 2.24], [4.83, 6.44, 2.8], [0.86, 6.69, 6.04], [4.27, 6.69, 0.39], [7.79, 7.54, 3.14], [8.23, 1.15, 0.85], [0.44, 3.58, 6.71], [3.73, 5.24, 0.45], [2.3, 2.44, 0.93], [1.39, 8.61, 2.03], [2.88, 1.9, 5.07], [6.06, 1.04, 8.01], [2.2, 2.36, 8.14], [7.08, 0.39, 0.13], [1.4, 3.83, 5.72], [7.75, 2.5, 4.38], [1.17, 6.72, 4.49], [0.66, 0.07, 0.72], [5.66, 0.38, 3.09], [3.92, 7.65, 7.98], [8.21, 1.3, 5.04], [6.21, 4.62, 4.51], [1.07, 4.2, 4.33], [3.68, 3.79, 4.8], [8.2, 3.78, 1.14], [4.0, 2.43, 2.76], [6.49, 1.65, 6.72], [6.45, 8.28, 1.23], [2.68, 0.99, 7.6], [7.87, 4.18, 6.46], [5.25, 2.25, 6.09], [2.86, 5.65, 6.83], [0.96, 5.45, 3.88], [5.62, 6.09, 0.19], [6.61, 6.78, 1.07], [1.93, 0.67, 5.22], [2.09, 3.73, 1.62], [4.42, 8.59, 5.29], [0.78, 5.62, 2.48], [5.74, 5.83, 5.02], [5.43, 6.27, 6.37], [4.39, 1.38, 5.18], [6.9, 4.77, 3.15], [0.58, 0.5, 4.46], [3.05, 2.82, 3.81], [5.5, 8.21, 4.3], [1.69, 0.33, 6.69], [0.01, 7.74, 4.34], [7.6, 2.43, 3.04], [8.02, 6.46, 0.73], [7.08, 0.01, 2.57], [4.3, 0.98, 0.8], [4.22, 7.38, 1.81], [3.38, 0.15, 8.6]], "H": [[0.67, 0.59, 6.92], [3.5, 1.22, 6.95], [0.87, 7.87, 2.6], [3.54, 4.82, 4.49], [1.73, 6.49, 0.77], [7.5, 2.55, 8.39], [2.68, 8.44, 0.54], [5.3, 4.65, 1.75], [5.45, 0.2, 7.71], [3.18, 6.24, 4.31], [7.04, 2.53, 6.97], [6.67, 3.67, 8.28], [4.42, 5.44, 2.82], [1.3, 0.48, 8.72], [6.44, 8.42, 4.78], [7.58, 6.38, 5.39], [6.22, 3.14, 1.78], [0.95, 7.01, 8.26], [1.37, 1.97, 1.19], [0.46, 5.04, 8.45], [7.91, 4.85, 3.54], [0.35, 1.84, 7.19], [5.16, 3.87, 7.48], [3.51, 5.32, 6.02], [5.67, 2.77, 3.88], [6.44, 7.89, 6.5], [1.17, 2.16, 2.97], [4.41, 3.35, 2.34], [8.1, 5.12, 5.97], [3.22, 0.43, 3.5]]}}, "density": {"method": "It's an input.", "g_per_cm3": 2.81}, "pressure": {"method": "The static pressure at that density, in r²SCAN+rVV10 by our DFT code.", "known_error": "It was within 1.5 GPa of VASP's in 19 films. It depends on the quench, and isn't a prediction of a deposited film's stress.", "caution": "Some of these results are doubtful; see the notes after them.", "gpa": 33.0, "notes_on_the_results": {"caution": ["At this density the quenched network is strongly compressed, so the values below aren't those of a film that is free of stress."]}}, "thermal_conductivity": {"method": "Calculated by the harmonic theory of Allen and Feldman, in r²SCAN+rVV10 without spin, by our plane-wave PAW DFT code. That relaxed the cell's atoms again at its volume, to 0.003 eV/Å, and found its force constants by perturbation theory, at 500 eV and the k-point (¼, ¼, ¼). They were interpolated to 4×4×4 wavevectors, with the long-ranged forces of the Born charges. A mode's diffusivity sums its couplings to the others by the heat flux, and we gave that sum's delta function a Gaussian's standard deviation of 2.8 meV, which is four spacings of the lower half of the modes. The modes have Bose–Einstein statistics, and the structure is frozen at every temperature. Anharmonicity, the long free paths of sound waves, any electrons' heat and a film's interfaces are left out.", "known_error": "It failed its check, and can read far too low. For 17 films of silicon nitride, silicon and carbon at room temperature, it gave a median 0.7 of the measured value, and 0.4 to 1.0 for eight in ten. It told them apart no better than one constant does. Hydrogenated silicon came out at a third of the measured value, and a bulk diamond-like carbon at under a tenth. Three carbon films read 0.8 to 1.5 at room temperature, and 0.4 to 0.9 at 100 K.", "cautions": ["Some of these results are doubtful; see the notes after them."], "at_300_k_w_per_m_k": 1.98, "along_x_y_and_z_at_300_k_w_per_m_k": [1.7, 2.13, 2.1], "by_temperature_w_per_m_k": {"100 K": 0.455, "150 K": 0.865, "200 K": 1.28, "250 K": 1.65, "300 K": 1.98, "400 K": 2.47, "500 K": 2.81, "600 K": 3.04}, "notes_on_the_results": {"cautions": ["In this cell, halving or doubling the Gaussian changes the value at 300 K by 15%.", "In this cell, halving or doubling the Gaussian changes the value at 100 K by 45%."]}}, "dielectric_response": {"method": "Perturbation theory in r²SCAN+rVV10 by our DFT code, on a shifted 2×2×2 mesh, with the ions' part from the harmonic modes at Γ. One soft mode can dominate that part in a cell.", "known_error": "These weren't checked against measurements, and defect levels in a quenched cell's gap can inflate them. In 16 cells the electronic constant was a median 7% above that of a method in VASP, and the static one 11%.", "electronic_dielectric_constant": 8.08, "static_dielectric_constant": 9.75, "mean_born_charges_e": {"B": 1.23, "C": -0.29, "H": -0.02}}, "run_times": ["r²SCAN+rVV10 relaxation, perturbation theory with a field and Allen–Feldman sums in our DFT code (123 atoms): 431 s on 16 vCPUs (AMD EPYC)."]}